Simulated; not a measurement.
{"formula": "Nb3Mn2Fe", "space_group": "P4/mmm", "property": "optical response and colour of a metal", "method": {"name": "r²SCAN", "program": "dft", "known_error": "In our tests on 21 metals, its reflectance near 633 nm missed the measured one by 4 percentage points in the median, but by 19 to 28 in copper, TiN and AuAl₂, and in an earlier test by 38 in VN."}, "notes": ["The spectrum is that of independent particles, without local fields or spin–orbit coupling. The free electrons' damping isn't calculated, but taken as 0.1 eV. The transitions between bands are smeared by 0.1 eV, and their lifetimes, which would smooth peaks and dips, are left out.", "A reflectance is a flat surface's at normal incidence, and the colour is that of its mirror reflection in daylight. They and ε are means over polarisations. The film is free-standing and has that mean ε, and the sunlight is AM1.5G. The sphere is far smaller than the wavelength, and a value for a range is a mean over photon energy.", "These are the figures of the magnetic order that is given, and can change much with that order. The plasma energy and colour can be far off if the moments are false.", "The lowest plasmon is taken as the first energy at which ε₁ rises through zero with an ε₂ under 2, or under 5 if that zero is sharp. The strongest peak of energy loss can lie far higher. Over 8 eV ε₁ often grazes zero, so the plasmon can be many eV wide, and another zero could have counted. Its energy hasn't been tested against measurement.", "The remaining notes are on the crystal's structure and ground state.", "r²SCAN puts the magnetic metals Cr, Fe and Co too low in energy beside many of their compounds, so one that has been made can seem unstable, most of all where that element is among its competing phases.", "r²SCAN can give a metal moments that are too large, or that the real one lacks, and can choose the wrong order."], "values": {"unscreened_plasma_energy_of_free_electrons_eV": 4.14, "least_unscreened_plasma_energy_over_polarisations_eV": 3.92, "polarisation_of_plasmon_and_onset": "none, as they are those of the mean ε", "lowest_plasmon_eV": 11.19, "interband_onset_eV": null, "reflectance_percent": {"450 nm": 61, "550 nm": 62, "633 nm": 62, "650 nm": 62}, "permittivity_at_633_nm": {"ε1": 6.5, "ε2": 40}, "interband_ε2": {"0.5 eV": 55, "0.75 eV": 33, "1 eV": 29, "1.25 eV": 37, "1.5 eV": 39, "2 eV": 38, "3 eV": 26, "5 eV": 16}, "colour_CIELAB": {"L*": 83, "a*": 0, "b*": 1, "C*": 1}, "sunlight_absorbed_by_an_opaque_piece_percent": 39, "daylight_through_a_10_nm_film_percent": 11, "width_of_hyperbolic_range_eV": 0.0, "absorption_of_a_small_sphere_in_water_um2_per_um3": {"400 to 700 nm": 8.0, "700 to 1350 nm": 2.9}, "mean_interband_ε2_from_800_to_2500_nm": 36}, "structure": {"cell": {"a": 3.055, "c": 9.197}, "sites": [["Nb", "1a", 0, 0, 0], ["Nb", "2g", 0, 0, 0.3314], ["Mn", "2h", 0.5, 0.5, 0.1657], ["Fe", "1d", 0.5, 0.5, 0.5]], "relaxed_in": "r²SCAN", "starting_structure": "a calculated one from the Alexandria database"}, "ground_state": {"method": "r²SCAN", "program": "dft", "energy_above_hull_meV_per_atom": 81, "magnetic_order": "ferromagnetic"}, "notes_on_the_results": {"notes": ["The free electrons' plasma energy is 4.14 eV (4.2 across c and 3.9 along c). The mean ε₁ first rises through zero at 0.81 eV, but with an ε₂ of 33 that is too damped to count as a plasmon. The lowest zero that is sharp, or has little loss, is the plasmon at 11.19 eV.", "Up to 8 eV, the mean ε₂ of the transitions between bands has a local peak of 43 at 1.8 eV. It is already over 1 at 0.3 eV, the lowest energy that is looked at, so no onset is given. A clear window, in which it stays under 1 just above the plasmon, is looked for only where the plasmon lies under 5 eV.", "The absorption of a small sphere of it in water has no strong, clear peak between 0.5 and 5 eV, but rises to 27 μm² per μm³ by 5 eV. The sphere's plasmon needs ε₁ near −3.5 and a small ε₂.", "From 2.42 eV to 2.59 eV, ε₁ is negative for one polarisation and positive for another, and that is the widest of several such stretches. But to count as hyperbolic it has to be larger in size than ε₂ in both, and no such range is 0.05 eV wide. Within that stretch it comes nearest at 2.52 eV, where ε is 0.56 + 31i across c and −0.71 + 32i along c."]}, "run_times": {"this_property": ["r²SCAN single point with independent-particle optics (6 atoms, 1,024 k-points, 102 bands, k·p interpolation between the k-points, spin-polarised): 2.2 min on 4 vCPUs (AMD EPYC)."]}}